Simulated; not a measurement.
{"material": "amorphous SiO₂/largely crystalline HfO₂ with an oxide layer of 50% Eu and 50% Rb", "family": "dipole layers between amorphous silica and largely crystalline hafnia", "design": {"dopant": "Eu", "codopant": "Rb", "share": 50}, "added_cations_1e14_per_cm2": {"Eu": 3.63, "Rb": 3.63}, "method": "Learned potentials made this structure. NEP89 quenched the two films, and PET-MAD relaxed them, and then, with every mass set to 25 u, melted the middle of the stack at 5000 K, held it at 3200 K for 4.5 ps, cooled it to 1400 K in 9 ps and then to 100 K, and relaxed it. r²SCAN in VASP at 420 eV (PAW, Γ point, dipole correction) then relaxed it for up to 12 steps, towards 0.12 eV/Å. Atoms tagged 0 stayed where the potentials put them, and those tagged 2 moved as one body. A threshold shift is the vacuum step of a blank, which is the same stack with a layer of HfO₂, less this stack's. The learned potential is poor for open 4f shells, so it melted Y in place of Eu, and only the DFT relaxation tells the two apart. There Eu is trivalent, with its 4f electrons held in the core, so their levels are left out of the gap. Our DFT code has no PAW file of Eu, Gd or Yb with 4f in the core, so VASP calculated these cells. The undoped ones are our DFT code's.", "check_against_measurements": "This method missed its check: for six elements, differences between mean shifts were 0.32 V off, where 0.25 was allowed and predicting no change gives 0.44. That supports a large change's direction, and not its size. The other quantities are unchecked. No measured shift was compared for Eu. No measured shift was compared for Rb.", "limits": "There is no silicon channel, gate metal or fixed charge, and the layer was put at the interface by hand. The potentials have no explicit long-range electrostatics. PET-MAD's energies favour large dipoles more than r²SCAN's do, so it probably exaggerates differences between layers. The slab's free faces can set its gap. The melt's height is fixed by an assumed volume for each oxide, which the added thickness mostly repeats.", "note": "This is one small glass. Its step scatters from glass to glass by 0.6 to 1.2 V, depending on the layer, so only the mean of many is a prediction. A state's shares are of its weight inside VASP's PAW spheres, and another division would give other shares.", "zero_of_the_shifts": "The blank only adds HfO₂ to HfO₂, which should shift nothing, yet its vacuum step lies 0.26 ± 0.05 V from that of the stack with no layer, for an unknown cause. So the zero of these shifts is unsure by about that much, and those from the blank were mostly more negative than the measured ones.", "threshold_shift_of_all_cells_V": {"mean": -1.35, "standard_error": 0.097, "cells": 124, "mean_from_the_stack_with_no_layer": -1.085}, "r2SCAN": {"vacuum_step_hafnia_less_silica_eV": 0.337, "slab_gap_eV": 3.678, "highest_filled_state_shares": {"Si": 0.0, "O": 0.95, "Hf": 0.05, "Rb": 0.0, "Eu": 0.0}, "lowest_empty_state_shares": {"Si": 0.38, "O": 0.56, "Hf": 0.0, "Rb": 0.03, "Eu": 0.03}, "threshold_shift_V": -2.359, "largest_force_left_eV_per_angstrom": 0.287, "dopants": {"Eu": {"effective_coordination_number": 5.02, "oxygen_bond_angstrom": 2.269, "share_of_its_oxygens_on_Si": 0.44, "share_of_its_oxygens_on_Hf": 0.56}, "Rb": {"effective_coordination_number": 5.5, "oxygen_bond_angstrom": 2.91, "share_of_its_oxygens_on_Si": 0.79, "share_of_its_oxygens_on_Hf": 0.21}}, "Si_O_Si_bridges": 44, "oxygens_on_one_Si": 8, "O_O_bonds": 0}, "structure_from_the_learned_potentials": {"cell_angstrom": [10.5, 10.5, 29.0], "elements": "Si O Si O Si O Si Si O O O Si O Si O O O Si O O O O Si O Si O O O O Si O O O O O O Si Si Si Si Si O O O O O Si O O O O O O O O O Si O O O Si Si O O O Si O Si O O Si Si O O Hf Hf O O Hf O Hf O O O O Hf Hf O Hf O Hf O O Hf O O O O O Hf O Hf O O O O Hf O O O O Hf O O Hf O O Hf Hf O O Hf O Hf Hf O Hf O O O Hf O O O Hf O O O O O O Hf Hf O O O Rb Rb Eu O Eu Rb O O Eu O O Rb Eu O", "tags": "0101000011111101111111011001100100101110100001111000001000010100110100101212211221211221122211122111212111112212111122111222121212212212221212221111111111111111", "positions_angstrom": [[3.743, 9.258, 7.258], [4.73, 3.7, 11.095], [0.996, 9.025, 6.417], [2.861, 2.064, 10.436], [5.669, 6.847, 7.424], [3.729, 0.395, 7.472], [1.188, 6.043, 6.097], [9.689, 3.949, 5.866], [7.702, 0.202, 13.216], [2.644, 5.238, 14.377], [8.755, 4.327, 12.18], [8.72, 1.471, 9.301], [1.72, 6.937, 9.871], [1.864, 5.361, 10.221], [6.398, 7.084, 8.849], [6.115, 1.134, 16.202], [4.612, 1.405, 12.286], [9.492, 3.404, 13.338], [0.396, 4.723, 9.908], [8.656, 0.533, 10.609], [5.632, 3.481, 13.668], [2.602, 2.906, 13.0], [3.985, 4.706, 6.219], [9.714, 1.949, 12.644], [3.02, 1.697, 12.018], [5.349, 4.508, 5.293], [6.988, 3.467, 7.127], [8.838, 2.992, 9.836], [2.161, 0.437, 12.501], [10.188, 5.199, 8.532], [9.614, 4.097, 7.493], [10.085, 9.925, 12.282], [8.946, 6.193, 8.816], [3.477, 3.138, 6.457], [2.114, 5.237, 11.81], [4.702, 2.614, 8.539], [5.509, 2.805, 12.25], [0.251, 8.716, 14.935], [3.863, 3.227, 9.811], [4.295, 1.884, 7.154], [7.907, 3.742, 10.927], [2.595, 9.152, 6.109], [4.532, 5.652, 7.469], [8.241, 4.316, 5.16], [0.747, 9.041, 8.027], [2.973, 4.518, 9.399], [1.982, 4.39, 13.21], [7.787, 7.464, 10.974], [1.327, 8.762, 13.587], [8.18, 1.117, 6.122], [0.695, 7.567, 5.75], [9.844, 1.242, 8.132], [0.072, 10.287, 5.928], [0.232, 5.026, 5.28], [1.501, 9.233, 10.707], [2.716, 5.594, 5.694], [6.854, 4.629, 5.975], [5.634, 1.477, 6.342], [7.288, 1.22, 8.533], [6.939, 2.567, 11.513], [9.772, 1.103, 6.48], [8.923, 0.562, 12.265], [5.046, 8.304, 6.922], [3.22, 8.6, 8.651], [7.134, 4.96, 10.235], [7.609, 6.48, 9.78], [6.85, 6.189, 6.485], [1.722, 8.459, 9.286], [0.929, 5.877, 7.708], [10.278, 2.436, 5.682], [1.157, 9.701, 12.243], [7.044, 1.832, 7.037], [7.206, 8.369, 20.047], [3.349, 3.102, 21.827], [5.84, 1.274, 18.278], [2.101, 6.594, 23.413], [6.204, 4.848, 23.837], [4.488, 6.625, 18.169], [3.173, 10.123, 19.692], [0.954, 4.845, 23.84], [2.101, 3.096, 23.413], [4.536, 1.324, 20.078], [8.599, 3.096, 21.827], [7.232, 1.29, 19.806], [1.742, 2.958, 18.1], [10.012, 8.344, 22.309], [7.351, 3.097, 23.414], [4.533, 4.83, 20.106], [3.215, 3.075, 19.659], [0.956, 8.345, 23.833], [4.763, 8.348, 22.309], [5.878, 10.098, 22.024], [2.033, 4.77, 19.894], [5.82, 4.87, 18.326], [7.079, 9.933, 18.026], [0.956, 1.347, 23.836], [8.598, 6.599, 21.826], [9.726, 1.284, 20.249], [7.027, 3.05, 17.988], [0.597, 8.477, 18.342], [3.397, 4.85, 23.785], [5.782, 8.344, 18.571], [0.627, 6.593, 22.024], [9.81, 10.161, 18.224], [1.799, 10.278, 18.145], [2.033, 8.327, 19.771], [8.396, 10.054, 19.687], [9.804, 8.375, 20.173], [0.629, 3.097, 22.023], [3.347, 10.096, 21.825], [9.808, 9.963, 15.151], [10.014, 4.844, 22.31], [6.407, 5.065, 16.32], [1.636, 6.444, 18.053], [0.553, 1.325, 18.715], [9.511, 7.15, 18.015], [8.648, 1.35, 23.785], [2.1, 10.095, 23.41], [8.417, 6.694, 19.706], [2.005, 1.367, 20.104], [4.531, 10.036, 18.15], [10.014, 1.347, 22.309], [6.205, 1.346, 23.838], [7.349, 6.597, 23.412], [8.279, 3.065, 19.679], [3.398, 8.347, 23.784], [3.095, 6.519, 19.649], [3.397, 1.348, 23.778], [7.014, 6.707, 18.17], [8.645, 4.848, 23.782], [4.763, 4.848, 22.31], [9.733, 2.92, 18.328], [8.648, 8.347, 23.785], [8.597, 10.098, 21.828], [0.5, 4.595, 18.459], [5.877, 3.097, 22.025], [3.348, 6.597, 21.826], [6.206, 8.349, 23.836], [10.038, 7.238, 14.832], [0.625, 10.096, 22.023], [4.521, 8.361, 20.171], [4.765, 1.347, 22.308], [7.351, 10.097, 23.414], [5.877, 6.599, 22.022], [7.112, 8.068, 15.541], [7.254, 4.853, 19.796], [5.307, 6.296, 13.9], [6.154, 9.642, 10.612], [7.642, 10.059, 15.439], [1.234, 8.446, 16.231], [6.74, 3.115, 15.547], [9.991, 6.83, 12.127], [9.757, 4.952, 20.058], [0.407, 4.185, 13.56], [1.322, 6.2, 15.833], [4.541, 3.075, 18.094], [8.646, 3.349, 14.67], [3.036, 0.697, 15.758], [8.282, 6.439, 16.268], [10.308, 5.017, 16.627]]}, "structure_after_r2SCAN": {"cell_angstrom": [10.5, 10.5, 29.0], "elements": "Si O Si O Si O Si Si O O O Si O Si O O O Si O O O O Si O Si O O O O Si O O O O O O Si Si Si Si Si O O O O O Si O O O O O O O O O Si O O O Si Si O O O Si O Si O O Si Si O O Hf Hf O O Hf O Hf O O O O Hf Hf O Hf O Hf O O Hf O O O O O Hf O Hf O O O O Hf O O O O Hf O O Hf O O Hf Hf O O Hf O Hf Hf O Hf O O O Hf O O O Hf O O O O O O Hf Hf O O O Rb Rb Eu O Eu Rb O O Eu O O Rb Eu O", "tags": "0101000011111101111111011001100100101110100001111000001000010100110100101212211221211221122211122111212111112212111122111222121212212212221212221111111111111111", "positions_angstrom": [[3.743, 9.258, 7.258], [4.767, 3.714, 11.055], [0.996, 9.025, 6.417], [2.919, 2.024, 10.394], [5.669, 6.847, 7.424], [3.729, 0.395, 7.472], [1.188, 6.043, 6.097], [9.689, 3.949, 5.866], [7.871, 0.225, 13.266], [3.024, 5.14, 14.183], [8.903, 4.425, 12.061], [8.728, 1.495, 9.306], [1.734, 6.934, 9.829], [1.902, 5.357, 10.146], [6.398, 7.084, 8.849], [6.479, 0.853, 16.166], [4.762, 1.4, 12.185], [9.65, 3.616, 13.29], [0.423, 4.721, 9.889], [8.75, 0.622, 10.66], [5.735, 3.441, 13.632], [2.663, 2.832, 12.903], [3.985, 4.706, 6.219], [9.753, 2.089, 12.742], [3.156, 1.636, 11.963], [5.349, 4.508, 5.293], [6.988, 3.467, 7.127], [8.857, 3.042, 9.762], [2.436, 0.308, 12.454], [10.188, 5.199, 8.532], [9.614, 4.097, 7.493], [10.29, 10.102, 12.313], [8.946, 6.193, 8.816], [3.477, 3.138, 6.457], [2.274, 5.223, 11.694], [4.702, 2.614, 8.539], [5.591, 2.836, 12.192], [0.611, 8.544, 14.898], [3.875, 3.229, 9.795], [4.295, 1.884, 7.154], [7.982, 3.806, 10.887], [2.595, 9.152, 6.109], [4.532, 5.652, 7.469], [8.241, 4.316, 5.16], [0.747, 9.041, 8.027], [2.975, 4.483, 9.307], [2.198, 4.37, 13.082], [7.832, 7.506, 10.961], [1.528, 8.637, 13.448], [8.18, 1.117, 6.122], [0.695, 7.567, 5.75], [9.844, 1.242, 8.132], [0.072, 10.287, 5.928], [0.232, 5.026, 5.28], [1.518, 9.243, 10.662], [2.716, 5.594, 5.694], [6.854, 4.629, 5.975], [5.634, 1.477, 6.342], [7.288, 1.22, 8.533], [7.035, 2.63, 11.485], [9.772, 1.103, 6.48], [9.068, 0.66, 12.319], [5.046, 8.304, 6.922], [3.22, 8.6, 8.651], [7.142, 5.0, 10.234], [7.619, 6.51, 9.78], [6.85, 6.189, 6.485], [1.727, 8.46, 9.272], [0.929, 5.877, 7.708], [10.278, 2.436, 5.682], [1.309, 9.686, 12.222], [7.044, 1.832, 7.037], [7.832, 8.059, 19.887], [3.972, 2.78, 21.695], [6.394, 0.991, 18.24], [2.724, 6.272, 23.282], [6.827, 4.526, 23.706], [5.06, 6.336, 18.107], [3.773, 9.782, 19.594], [1.577, 4.522, 23.708], [2.724, 2.774, 23.282], [5.138, 1.004, 19.968], [9.222, 2.773, 21.696], [7.84, 0.984, 19.708], [2.34, 2.619, 17.999], [10.635, 8.022, 22.178], [7.974, 2.774, 23.282], [5.12, 4.514, 20.013], [3.785, 2.748, 19.561], [1.579, 8.022, 23.702], [5.386, 8.026, 22.177], [6.501, 9.776, 21.892], [2.641, 4.451, 19.755], [6.377, 4.548, 18.327], [7.656, 9.668, 17.924], [1.579, 1.024, 23.705], [9.221, 6.277, 21.695], [10.335, 0.958, 20.133], [7.596, 2.757, 17.906], [1.151, 8.164, 18.313], [4.02, 4.527, 23.654], [6.382, 8.012, 18.452], [1.25, 6.27, 21.892], [10.392, 9.851, 18.13], [2.382, 9.928, 18.079], [2.634, 8.012, 19.699], [8.988, 9.76, 19.584], [10.418, 8.055, 20.048], [1.252, 2.774, 21.892], [3.97, 9.773, 21.694], [10.18, 9.8, 15.095], [10.636, 4.522, 22.179], [6.666, 4.774, 16.311], [2.184, 6.179, 17.984], [1.16, 0.998, 18.617], [10.073, 6.851, 17.868], [9.271, 1.028, 23.653], [2.722, 9.772, 23.279], [9.03, 6.364, 19.584], [2.613, 1.041, 19.994], [5.122, 9.7, 18.063], [10.636, 1.025, 22.178], [6.828, 1.024, 23.707], [7.972, 6.275, 23.281], [8.887, 2.748, 19.575], [4.021, 8.024, 23.652], [3.674, 6.222, 19.56], [4.02, 1.026, 23.647], [7.584, 6.329, 18.114], [9.268, 4.525, 23.65], [5.386, 4.525, 22.178], [10.337, 2.589, 18.231], [9.271, 8.025, 23.654], [9.22, 9.776, 21.696], [1.104, 4.249, 18.354], [6.5, 2.775, 21.893], [3.971, 6.275, 21.695], [6.829, 8.027, 23.705], [10.408, 7.068, 14.791], [1.248, 9.773, 21.892], [5.137, 8.047, 20.057], [5.388, 1.024, 22.176], [7.974, 9.774, 23.283], [6.5, 6.276, 21.891], [7.428, 7.71, 15.593], [7.875, 4.524, 19.734], [5.6, 6.219, 14.062], [6.26, 9.684, 10.839], [8.001, 9.738, 15.527], [1.682, 8.292, 16.112], [6.977, 2.876, 15.433], [10.084, 6.929, 12.081], [10.375, 4.64, 19.93], [0.612, 4.309, 13.446], [1.767, 6.013, 15.767], [5.117, 2.759, 18.019], [8.824, 3.859, 14.623], [3.645, 0.142, 15.724], [8.73, 5.97, 16.133], [10.866, 4.65, 16.547]]}, "run_times": ["melt and quench of 2 cells with the learned potential PET-MAD, 64 runs (160 atoms): 1,997 to 6,272 s each on 4 vCPUs (AMD EPYC, Intel Xeon).", "r²SCAN relaxation in VASP, 124 runs (160 atoms): 859 to 5,820 s each on 16 vCPUs (AMD EPYC, Intel Xeon).", "HSE06 single point in VASP, 4 runs (160 atoms): 1,174 to 1,704 s each on 16 vCPUs (AMD EPYC).", "r²SCAN relaxation in VASP, with no result as it passed its time limit: 24,004 s on 16 vCPUs (AMD EPYC)."]}